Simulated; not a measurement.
{"material": "amorphous Zr₅₈Ta₃₆Ti₆ oxide", "nominal_atomic_percent": {"O": 68.55, "Ta": 11.32, "Ti": 1.89, "Zr": 18.24}, "how_its_cells_were_made": "The learned potential PET-MAD-S 1.6 cooled 6 melts of about 101 atoms (starting temperature 4000 to 4500 K) at 89 to 99 K/ps, with its pressure corrected to DFT's, to 45% of their starting temperature, and then to 300 K in a few ps. VASP, in r²SCAN+rVV10 without spin, then relaxed each glass's atoms and volume at 0 K. Springs kept the hot anions from pairing. So fast a quench leaves more disorder than a real glass has, and the composition may really crystallise or unmix.", "cell": "Number 6 of 6. One cell's values scatter about the glass's.", "atoms_in_the_cell": {"O": 67, "Ta": 10, "Ti": 3, "Zr": 18}, "structure": {"method": "A learned potential's quench, last relaxed in r²SCAN+rVV10 by our DFT code.", "cubic_cell_side_angstrom": 10.689, "positions_angstrom": {"O": [[1.8, 0.98, 3.56], [7.12, 2.76, 2.25], [4.03, 9.96, 4.19], [8.18, 7.59, 5.35], [6.23, 5.0, 2.24], [7.43, 0.35, 3.51], [8.75, 7.31, 0.41], [7.58, 4.23, 9.06], [10.36, 1.36, 6.12], [7.3, 6.31, 7.59], [2.06, 4.57, 8.82], [3.91, 8.48, 1.25], [1.11, 4.47, 1.17], [2.69, 5.43, 6.36], [5.85, 4.25, 4.88], [10.42, 1.11, 1.01], [3.26, 8.13, 6.18], [2.56, 4.12, 3.87], [8.49, 2.58, 4.2], [4.7, 10.55, 9.63], [8.33, 2.8, 7.14], [5.11, 8.19, 8.08], [1.63, 8.71, 2.74], [4.55, 3.5, 0.27], [7.92, 0.26, 1.05], [10.2, 8.41, 4.24], [2.43, 0.25, 0.92], [2.13, 7.14, 8.1], [10.19, 3.05, 2.4], [6.47, 9.27, 5.05], [6.43, 1.92, 9.56], [8.26, 4.77, 5.48], [5.69, 7.86, 2.97], [4.27, 2.03, 4.44], [4.11, 6.39, 9.5], [8.11, 8.34, 8.83], [10.53, 4.33, 4.6], [0.31, 8.97, 7.95], [9.12, 0.23, 8.93], [6.47, 8.76, 0.49], [0.27, 3.9, 7.03], [1.96, 2.57, 10.54], [5.43, 7.01, 5.97], [3.88, 0.15, 6.83], [10.45, 2.77, 9.27], [1.79, 6.8, 0.39], [5.7, 2.51, 6.92], [6.55, 10.41, 7.58], [8.4, 5.69, 3.03], [10.39, 6.26, 8.87], [8.84, 9.87, 6.26], [1.56, 9.91, 5.65], [5.14, 0.79, 1.53], [9.8, 0.15, 3.32], [1.24, 0.57, 8.04], [2.52, 2.39, 6.25], [2.58, 9.05, 9.54], [3.64, 1.98, 8.77], [4.84, 4.86, 7.31], [3.66, 5.71, 1.68], [3.28, 7.21, 3.87], [10.55, 9.25, 0.31], [8.67, 2.95, 0.35], [6.74, 5.85, 0.02], [0.76, 6.28, 3.34], [0.38, 6.72, 6.03], [8.03, 8.63, 2.67]], "Ta": [[3.02, 0.79, 4.95], [1.02, 5.62, 7.48], [8.77, 1.52, 2.36], [8.53, 9.47, 4.34], [4.82, 8.24, 4.63], [7.27, 4.16, 3.65], [5.31, 1.03, 7.99], [0.14, 2.9, 0.49], [9.65, 3.0, 5.75], [4.03, 6.58, 7.52]], "Ti": [[10.17, 10.5, 7.43], [2.82, 7.29, 1.97], [0.99, 4.49, 3.14]], "Zr": [[6.81, 4.37, 6.99], [1.73, 2.5, 8.26], [3.81, 3.79, 5.44], [8.56, 9.36, 10.56], [9.59, 6.38, 4.6], [6.19, 10.05, 2.23], [8.29, 6.27, 9.35], [0.98, 10.48, 2.1], [6.51, 3.81, 0.41], [7.04, 8.4, 6.96], [3.81, 1.38, 0.13], [4.61, 8.57, 10.07], [1.54, 8.06, 4.71], [8.4, 2.17, 9.12], [7.13, 6.9, 1.77], [2.43, 9.55, 7.54], [0.85, 7.96, 9.8], [2.97, 4.91, 0.04]]}}, "density": {"method": "The volume that VASP's r²SCAN+rVV10 gave after the learned potential's quench.", "known_error": "It was 4% from the measured density (root mean square) in 45 oxide glasses and dense films.", "g_per_cm3": 6.35}, "thermal_conductivity": {"method": "Calculated by the harmonic theory of Allen and Feldman, in r²SCAN+rVV10 without spin, by our plane-wave PAW DFT code. That relaxed the cell's atoms again at its volume, to 0.003 eV/Å, and found its force constants by perturbation theory, at 500 eV and Γ. They were interpolated to 4×4×4 wavevectors, with the long-ranged forces of the Born charges. A mode's diffusivity sums its couplings to the others by the heat flux, and we gave that sum's delta function a Gaussian's standard deviation of 1.2 meV, which is four spacings of the lower half of the modes. The modes have Bose–Einstein statistics, and the structure is frozen at every temperature. Anharmonicity, the long free paths of sound waves, any electrons' heat and a film's interfaces are left out.", "known_error": "It usually reads low, and it failed its check on films. For about 55 bulk oxide glasses at room temperature, it gave a median 0.8 of the measured value, and 0.65 to 1.1 for eight in ten. About a quarter of those were measured as diffusivities, which we multiplied by our own heat capacities. For 19 oxide and nitride films the median was 0.8 too, but that range was 0.5 to 1.6, and it predicted the changes between one laboratory's films no better than assuming none. In–Zn and In–Ga–Zn oxides read 0.45 to 0.75, and no oxide of Hf or Zr could be checked. Other temperatures are nearly unchecked, and the cold values can be much lower still, as Si₃N₄'s was at 100 K.", "at_300_k_w_per_m_k": 0.944, "along_x_y_and_z_at_300_k_w_per_m_k": [0.928, 0.939, 0.965], "by_temperature_w_per_m_k": {"100 K": 0.44, "150 K": 0.63, "200 K": 0.771, "250 K": 0.872, "300 K": 0.944, "400 K": 1.03, "500 K": 1.09, "600 K": 1.12}}, "dielectric_response": {"method": "Perturbation theory in r²SCAN+rVV10 by our DFT code, on a shifted 2×2×2 mesh, with the ions' part from the harmonic modes at Γ. One soft mode can dominate that part in a cell.", "known_error": "These weren't themselves checked against measurements. In 356 oxide cells both constants were a median 2% above those of a method in VASP, whose static constant erred by about 25% against measured oxides. That one was 1.6 to 1.8 times too high for five of nine films with much La or Zr, and only 0.4 to 0.6 of the four highest measured constants, those of Nb₂O₅, SrTa₂O₆, LaLuO₃ and a bismuth borate.", "electronic_dielectric_constant": 4.81, "static_dielectric_constant": 27.4, "mean_born_charges_e": {"O": -2.58, "Ta": 6.09, "Ti": 4.98, "Zr": 5.39}}, "run_times": ["r²SCAN+rVV10 relaxation, perturbation theory with a field and Allen–Feldman sums in our DFT code (98 atoms): 700 s on 16 vCPUs (AMD EPYC)."]}